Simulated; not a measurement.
{"material": "amorphous Nd₀.₉Al₀.₁O₁.₅ on GaN", "family": "amorphous insulators on GaN and silicon carbide", "design": {"channel": "GaN", "host": "Nd", "guest": "Al", "share": 0.1, "nitrogen": 0}, "what": "one cell of amorphous Nd₀.₉Al₀.₁O₁.₅", "formula": "Al4Nd34O57", "method": "Quenched from the melt with the learned potential PET-MAD, which also gave the vibrations, and relaxed with its cell in r²SCAN (our DFT code). The gap with vibrations is from one snapshot, so its difference from the gap at rest is noisy. A gap is at Γ. It passes over one filled level for every 20 anions, and up to as many empty ones that are spread over fewer than ten atoms. The optical permittivity is from r²SCAN in VASP.", "check_against_measurements": {"summary": "Barriers for holes were compared with 18 photoemission values from three groups, mostly of simple oxides on GaN. A change of insulator within one group's values was 0.63 eV off, against 1.03 eV for predicting no change, but among the metal oxides alone it was hardly better than predicting no change. Barriers for electrons failed the same check (1.6 eV off, no better than no change), and oxynitrides, the interface's own dipole and the other properties are unchecked.", "properties": {"barrier for holes": {"bar": "missed, with an error in a change of 0.63 eV, where 0.5 was allowed and predicting no change gives 1.03", "least_change_taken_as_resolved": "0.65 eV"}}, "failed": {"barrier for electrons": "an error in a change of 1.63 eV, against a bar of 0.50 and 1.60 for predicting no change"}}, "known_limit": "Against 12 measured cases on GaN and SiC, ten of this method's conduction edges were within about 0.8 eV, as often high as low. MgO's was about 3 eV too low, and that of an oxide of Al and Ti 1.5 eV too high. So a change in the barrier for electrons between insulators was no better than predicting none. Where our DFT code holds a lanthanide's 4f shell in the core, it uses pslibrary's PAW files with an added f projector. That projector was set by agreement with VASP, so a repeat in VASP isn't wholly independent.", "caveats": ["The learned potential treated Nd as La. DFT has Nd with its 4f shell in the core, so the edges leave out any 4f levels.", "By our own rule, a cell is partly crystallised if its cations' strongest Bragg peak is over half a perfect crystal's. Glassy ones have 0.15 to 0.4 of it, and some lie between.", "The hybrid's gaps of these glasses can miss those of real films by about 2 eV either way. Silica's is 9.9 eV against a measured 8.9 (Afanas'ev and Stesmans, 2000), and MgO's barriers on GaN are 2.3 eV for holes and 0.1 for electrons, against a measured 1.2 and 2.8 (Supardan and colleagues, 2019)."], "quench_ps": 13.8, "partly_crystallised": false, "density_g_cm3": 6.526, "optical_permittivity_zz": 4.101, "gap_ev": {"r2scan": 3.916, "hse06": 4.859, "dielectric_dependent_pbe0": 5.541, "dielectric_dependent_pbe0_with_vibrations": 5.298}, "cations": {"Al": {"anions_around": 4.25, "median_bond_angstrom": 1.768}, "Nd": {"anions_around": 6.618, "median_bond_angstrom": 2.424}}, "largest_force_left_ev_angstrom": 0.208, "structure_from_learned_potential": {"lattice_angstrom": [[11.812, 0.0, 0.0], [0.0, 11.812, 0.0], [0.0, 0.0, 11.812]], "sites_fractional": [["Nd", 0.3707, 0.0924, 0.6547], ["Nd", 0.8749, 0.6145, 0.7979], ["O", 0.1576, 0.2868, 0.3399], ["Al", 0.4772, 0.6071, 0.62], ["O", 0.3646, 0.0759, 0.2057], ["O", 0.7194, 0.3105, 0.4908], ["O", 0.0421, 0.0195, 0.3128], ["Nd", 0.0026, 0.7358, 0.4976], ["O", 0.8988, 0.9246, 0.5086], ["Nd", 0.1296, 0.2411, 0.8249], ["O", 0.862, 0.7163, 0.6311], ["O", 0.3253, 0.9313, 0.0136], ["Nd", 0.5967, 0.562, 0.8602], ["O", 0.2269, 0.7246, 0.9271], ["O", 0.3304, 0.888, 0.7067], ["O", 0.7549, 0.0412, 0.9459], ["O", 0.4796, 0.5559, 0.0153], ["O", 0.483, 0.9649, 0.5508], ["O", 0.0586, 0.2238, 0.6359], ["Nd", 0.7056, 0.7763, 0.5115], ["Al", 0.2453, 0.7226, 0.2679], ["O", 0.2732, 0.4831, 0.4171], ["Nd", 0.685, 0.2677, 0.3028], ["O", 0.0358, 0.0374, 0.7983], ["Nd", 0.1994, 0.9147, 0.8518], ["O", 0.6896, 0.9149, 0.6599], ["Nd", 0.5238, 0.9501, 0.2678], ["O", 0.0131, 0.4053, 0.1531], ["O", 0.9401, 0.4375, 0.5557], ["Nd", 0.4064, 0.7332, 0.0501], ["Al", 0.7122, 0.1103, 0.0743], ["Nd", 0.5227, 0.8676, 0.749], ["Nd", 0.0616, 0.0493, 0.5115], ["Nd", 0.955, 0.0768, 0.971], ["O", 0.226, 0.3857, 0.7439], ["O", 0.5056, 0.0439, 0.8457], ["O", 0.2732, 0.114, 0.8382], ["Nd", 0.7153, 0.8423, 0.0072], ["O", 0.7518, 0.4634, 0.7342], ["O", 0.4769, 0.3614, 0.2797], ["O", 0.0699, 0.9193, 0.0136], ["Nd", 0.2102, 0.5783, 0.8005], ["Nd", 0.6396, 0.1769, 0.8278], ["Nd", 0.3584, 0.2047, 0.3612], ["O", 0.5192, 0.4807, 0.5532], ["O", 0.1182, 0.876, 0.5759], ["O", 0.8755, 0.8039, 0.8765], ["Nd", 0.2053, 0.4212, 0.1971], ["O", 0.1554, 0.5884, 0.6049], ["O", 0.5943, 0.6833, 0.6622], ["O", 0.673, 0.9222, 0.3917], ["O", 0.55, 0.1341, 0.3623], ["O", 0.8519, 0.7872, 0.1344], ["Nd", 0.6612, 0.0823, 0.528], ["Nd", 0.3906, 0.1121, 0.0041], ["Nd", 0.9909, 0.2119, 0.2516], ["O", 0.8258, 0.2023, 0.1092], ["O", 0.5398, 0.3565, 0.8661], ["O", 0.5888, 0.7651, 0.1608], ["O", 0.2578, 0.052, 0.4729], ["O", 0.3443, 0.8342, 0.2822], ["Nd", 0.8741, 0.2963, 0.6779], ["Nd", 0.3085, 0.8668, 0.5022], ["Nd", 0.0212, 0.7344, 0.0324], ["Nd", 0.7372, 0.6382, 0.2167], ["Nd", 0.8499, 0.9351, 0.3002], ["O", 0.3835, 0.6669, 0.5216], ["O", 0.7154, 0.4316, 0.1764], ["O", 0.1893, 0.7071, 0.4051], ["O", 0.3152, 0.604, 0.2107], ["O", 0.5401, 0.1932, 0.6591], ["O", 0.6439, 0.6071, 0.3906], ["O", 0.6919, 0.9932, 0.1607], ["O", 0.5558, 0.7595, 0.9121], ["Nd", 0.1868, 0.9721, 0.1752], ["Nd", 0.8644, 0.4002, 0.0318], ["Al", 0.2491, 0.6056, 0.4939], ["Nd", 0.4634, 0.535, 0.3546], ["O", 0.0887, 0.1428, 0.0973], ["O", 0.9368, 0.2785, 0.8786], ["O", 0.5879, 0.1864, 0.0487], ["O", 0.8289, 0.1369, 0.3511], ["O", 0.1348, 0.7709, 0.1857], ["O", 0.77, 0.5797, 0.9724], ["Nd", 0.7357, 0.4901, 0.5363], ["Nd", 0.4289, 0.3635, 0.6894], ["O", 0.7877, 0.124, 0.6889], ["Nd", 0.5048, 0.3759, 0.0741], ["O", 0.4106, 0.5636, 0.7448], ["Nd", 0.8732, 0.9314, 0.7147], ["Nd", 0.1398, 0.3746, 0.5366], ["O", 0.849, 0.73, 0.3695], ["O", 0.3231, 0.2648, 0.5549], ["O", 0.3176, 0.3191, 0.0784], ["O", 0.0328, 0.5659, 0.8948]]}, "structure_after_r2scan": {"lattice_angstrom": [[11.179, 0.662, 0.002], [0.662, 11.794, -0.382], [0.002, -0.382, 11.484]], "sites_fractional": [["Nd", 0.2783, 0.1521, 0.6848], ["Nd", 0.8906, 0.5808, 0.7899], ["O", 0.1473, 0.3029, 0.3489], ["Al", 0.5253, 0.5898, 0.573], ["O", 0.3641, 0.0665, 0.2057], ["O", 0.8175, 0.3601, 0.3328], ["O", 0.0404, 0.0171, 0.3244], ["Nd", 0.0096, 0.7278, 0.5223], ["O", 0.8778, 0.911, 0.5068], ["Nd", 0.1316, 0.3474, 0.9307], ["O", 0.8697, 0.7241, 0.6612], ["O", 0.313, 0.929, 0.9999], ["Nd", 0.5957, 0.5617, 0.8353], ["O", 0.2178, 0.7368, 0.8922], ["O", 0.3351, 0.9468, 0.7087], ["O", 0.7915, 0.0367, 0.9414], ["O", 0.4153, 0.5557, 0.945], ["O", 0.5217, 0.9091, 0.5067], ["O", 0.0464, 0.2248, 0.5837], ["Nd", 0.7056, 0.7787, 0.5299], ["Al", 0.2513, 0.7266, 0.2704], ["O", 0.2775, 0.4772, 0.4071], ["Nd", 0.6608, 0.2479, 0.2849], ["O", 0.9873, 0.0594, 0.7564], ["Nd", 0.1838, 0.9178, 0.832], ["O", 0.6931, 0.9542, 0.6993], ["Nd", 0.5182, 0.9328, 0.2899], ["O", 0.0223, 0.4316, 0.1223], ["O", 0.9562, 0.4564, 0.6156], ["Nd", 0.3908, 0.7381, 0.0362], ["Al", 0.7226, 0.1044, 0.0693], ["Nd", 0.5206, 0.8857, 0.7615], ["Nd", 0.0385, 0.0355, 0.5339], ["Nd", 0.9823, 0.1163, 0.9653], ["O", 0.2191, 0.3663, 0.7547], ["O", 0.5495, 0.0012, 0.9273], ["O", 0.2015, 0.1403, 0.8838], ["Nd", 0.6952, 0.8452, 0.0122], ["O", 0.7398, 0.4649, 0.7], ["O", 0.4509, 0.3341, 0.2596], ["O", 0.046, 0.9274, 0.9922], ["Nd", 0.26, 0.562, 0.7956], ["Nd", 0.6358, 0.1513, 0.8359], ["Nd", 0.3481, 0.2024, 0.3677], ["O", 0.5754, 0.442, 0.4995], ["O", 0.1173, 0.8677, 0.6216], ["O", 0.8621, 0.7708, 0.8952], ["Nd", 0.2022, 0.4292, 0.2193], ["O", 0.1693, 0.5931, 0.6072], ["O", 0.5915, 0.6915, 0.666], ["O", 0.7042, 0.8478, 0.3469], ["O", 0.5494, 0.1294, 0.3892], ["O", 0.8557, 0.7734, 0.1472], ["Nd", 0.6825, 0.0583, 0.5239], ["Nd", 0.3767, 0.1067, 0.0135], ["Nd", 0.9801, 0.214, 0.2895], ["O", 0.8271, 0.1973, 0.1259], ["O", 0.5701, 0.3511, 0.8578], ["O", 0.5703, 0.775, 0.1528], ["O", 0.2472, 0.0545, 0.4941], ["O", 0.3377, 0.8422, 0.2952], ["Nd", 0.8836, 0.2932, 0.7009], ["Nd", 0.3209, 0.8703, 0.5146], ["Nd", 0.0289, 0.7313, 0.0157], ["Nd", 0.731, 0.6678, 0.2448], ["Nd", 0.8612, 0.9342, 0.2865], ["O", 0.3998, 0.6573, 0.5002], ["O", 0.6328, 0.4738, 0.1733], ["O", 0.1855, 0.7103, 0.4049], ["O", 0.3306, 0.601, 0.2044], ["O", 0.4734, 0.1496, 0.7265], ["O", 0.6267, 0.6269, 0.4269], ["O", 0.694, 0.0047, 0.1672], ["O", 0.5465, 0.7551, 0.907], ["Nd", 0.1847, 0.9721, 0.1734], ["Nd", 0.8312, 0.4066, 0.0693], ["Al", 0.2629, 0.604, 0.4888], ["Nd", 0.4835, 0.5163, 0.3257], ["O", 0.095, 0.1509, 0.126], ["O", 0.9271, 0.3076, 0.8994], ["O", 0.5947, 0.2045, 0.0524], ["O", 0.8066, 0.1221, 0.3823], ["O", 0.1507, 0.7769, 0.1669], ["O", 0.7703, 0.5508, 0.9557], ["Nd", 0.7889, 0.4854, 0.4891], ["Nd", 0.5136, 0.3334, 0.65], ["O", 0.7111, 0.2088, 0.6522], ["Nd", 0.4861, 0.3925, 0.044], ["O", 0.4462, 0.5267, 0.6874], ["Nd", 0.8789, 0.9049, 0.7623], ["Nd", 0.148, 0.3865, 0.5512], ["O", 0.8638, 0.6447, 0.41], ["O", 0.344, 0.2781, 0.5554], ["O", 0.2962, 0.3316, 0.0536], ["O", 0.0699, 0.55, 0.8933]]}, "run_times": ["r²SCAN and HSE06 on the channel's crystal in our DFT code (4 atoms): 11 s on 16 vCPUs (Intel Xeon).", "melt, quench and vibrations of the glass with PET-MAD, 6 runs (95 atoms): 1,573 to 1,672 s each on 4 vCPUs (AMD EPYC).", "r²SCAN relaxation of the glass in our DFT code, 6 runs (95 atoms): 201 to 1,237 s each on 16 vCPUs (Intel Xeon).", "levels of the glass in our DFT code, once with HSE06 and twice with dielectric-dependent PBE0, 6 runs (95 atoms): 348 to 657 s each on 16 vCPUs (Intel Xeon).", "melt and quench of the insulator on the channel with PET-MAD, 10 runs (277 atoms): 1,190 to 2,598 s each on 16 vCPUs (AMD EPYC).", "r²SCAN relaxation of the stack in our DFT code, 10 runs (367 atoms): 561 to 1,844 s each on 16 vCPUs (Intel Xeon)."]}